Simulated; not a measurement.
{"formula": "Tl5SbO5", "space_group": "Cmc2_1", "property": "Bader charges", "method": {"name": "r²SCAN, with Bader's analysis of the density", "program": "our DFT code", "known_error": "In our tests on over 100 crystals, our DFT code's and VASP's mean charges of an element differed by 0.01 e in the median, and by about 0.3 e at most, in perchlorates, where our DFT code's match a calculation with all the electrons."}, "notes": ["Sites are numbered by element in the order of the structure's list, and are given only where an element's atoms differ by 0.05 e or more.", "A Bader charge is not an oxidation state: in a salt it's usually smaller, and in an alloy it also counts how the atoms share the space.", "Our own script averages the atoms' charges, and gives any maximum of the density on a bond between two like atoms of a non-metal or metalloid to those atoms.", "The values leave out spin–orbit coupling.", "The remaining notes are on the crystal's structure and ground state.", "The gap in r²SCAN is typically 20 to 30% too narrow, by our tests."], "structure": {"cell": {"a": 10.877, "b": 11.979, "c": 13.761}, "sites": [["Tl", "4a", 0, 0.0231, 0], ["Tl", "4a", 0, 0.2397, 0.8401], ["Tl", "8b", 0.1631, 0.0258, 0.2449], ["Tl", "8b", 0.1623, 0.2621, 0.6062], ["Tl", "8b", 0.1604, 0.4619, 0.9872], ["Tl", "8b", 0.164, 0.3014, 0.3512], ["Sb", "4a", 0, 0.2579, 0.1352], ["Sb", "4a", 0, 0.4919, 0.7193], ["O", "4a", 0, 0.1978, 0.2711], ["O", "4a", 0, 0.3227, 0.0025], ["O", "4a", 0, 0.4368, 0.5835], ["O", "4a", 0, 0.4471, 0.3535], ["O", "8b", 0.1207, 0.3804, 0.18], ["O", "8b", 0.133, 0.3844, 0.752], ["O", "8b", 0.1313, 0.1496, 0.1016]], "relaxed_in": "r²SCAN", "starting_structure": "a measured one from the Crystallography Open Database"}, "values": {"mean_charges_e": {"Tl": 0.66, "Sb": 2.96, "O": -1.25}, "charges_of_unlike_sites_e": {"Tl1": 0.63, "Tl2": 0.65, "Tl3": 0.66, "Tl4": 0.66, "Tl5": 0.68, "Tl6": 0.65, "O1": -1.24, "O2": -1.23, "O3": -1.24, "O4": -1.24, "O5": -1.29, "O6": -1.24, "O7": -1.24}, "mean_basin_volumes_Å3": {"Tl": 29.2, "Sb": 9.3, "O": 13.7}}, "ground_state": {"method": "r²SCAN", "program": "our DFT code", "energy_above_hull_meV_per_atom": 0, "magnetic_order": "none"}, "run_times": {"this_property": ["Our DFT code, r²SCAN single point with Bader charges (44 atoms, 48 k-points): 42 s on 16 vCPUs (AMD EPYC)."]}}